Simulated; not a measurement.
{"molecule": "Ir(MeCp)", "what": "The cross section and rate for the ionisation of (methylcyclopentadienyl)iridium by electrons, with its polarisability, in the gas", "formula": "C6H7Ir", "ligands": {"MeCp": "methylcyclopentadienyl"}, "about": "Each species is calculated as one molecule in vacuum, in its lowest form found. Molecules are chosen to fill series, and some have never been made.", "series": ["The ions of M(MeCp), in the gas", "The ions of IrX, in the gas", "The ions of Ir(MeCp)(C2H4)ₙ, in the gas", "The ions of Ir(MeCp)(CO)ₙ, in the gas"], "method": {"structure": "The lowest form found of the neutral, a triplet, from starts that the learned potential OrbMol-v2 proposed. It was relaxed in ωB97X-D3(BJ), in PySCF.", "cross_section": "The binary-encounter-Bethe (BEB) model of Kim and Rudd (Phys. Rev. A 50, 3954), a formula with no fitted constant, on the binding and kinetic energies of Hartree–Fock orbitals from PySCF 2.15.1. Those are in def2-TZVP. The level with the largest share (88%) of the orbital that ωB97X-D3(BJ)'s ion lacks is moved to ωB97M-V's vertical ionisation energy, as is any that lies above that, and the others keep Hartree–Fock's energies, which are often too deep. The rates depend strongly on those levels, so they're rougher than the peak. It's the total over all the ions that a collision gives, but leaves out excitation followed by autoionisation. Orbitals of like energies are listed together. Atoms beyond Ne have that basis uncontracted, and SBKJC core potentials, after Huo and Kim (Chem. Phys. Lett. 319, 576). Ionisation from those cores is left out.", "on_G₀W₀'s_levels": "The same sum, on ωB97X-D3(BJ)'s orbitals in that basis, with their binding energies from PySCF's G₀W₀ (density-fitted, by analytic continuation), and with no level moved. Each estimates a band of the photoelectron spectrum, without spin–orbit coupling, though beyond about 20 eV a real band often breaks up into satellites. Levels that DFT puts deeper than 40 eV only keep DFT's energies, and are marked so. A level's make-up is Löwdin's, in the free atoms' orbitals. Each spin has levels of its own, which only roughly stand for the ion's multiplets.", "dipole_and_polarisability": "ωB97M-V without its VV10 term, in PySCF, with all electrons in x2c-TZVPPall and diffuse functions. The polarisability is the electronic part alone, from the dipole in small static fields."}, "checks_against_measurements": ["On 1 measured peak cross section of a transition metal's compound, BEB on Hartree–Fock's levels is off by 0.30 Å² (2.0%), but that is too few to judge. BEB on G₀W₀'s levels is off by 9.7%.", "The rates, and the cross sections away from the peak, aren't checked.", "On 23 measured first photoelectron bands of transition metals' compounds (mostly closed shells), G₀W₀ is off by a mean of 0.25 eV (2.6%) and at most 0.7 eV, which passes the limit of 5% that was set beforehand. Their deeper levels aren't checked.", "On 16 measured polarisabilities (of hydrides, halides, three metallocenes and OsO4), ωB97M-V is off by a mean of 0.31 Å³ (3.6%), which passes the limit of 6% that was set beforehand, as do its trends. It had no case like this one, so this counts as unchecked."], "doubts": ["Some of these results are doubtful; see the notes after them."], "vertical_ionisation_energy_eV": {"ωB97M-V": 6.32, "PBE0-D3(BJ)": 6.39, "r²SCAN-D4": 6.5, "B2GP-PLYP-D3(BJ)": 6.29, "CCSD(T)": 6.38}, "Hartree–Fock_orbitals_[binding_eV,kinetic_eV,electrons]": [[6.8, 26.3, 1, "moved to the ionisation energy"], [7.3, 37.7, 1], [8.8, 48.7, 1], [9.1, 48.3, 1], [9.8, 52.3, 1], [10.1, 38.1, 1], [10.1, 52.9, 1], [10.4, 43.4, 1], [10.5, 55.4, 1], [10.8, 55.8, 1], [11.5, 48.0, 1], [12.4, 48.1, 1], [13.8, 35.2, 2], [14.3, 32.7, 3], [14.3, 35.6, 1], [15.3, 34.3, 3], [15.9, 28.8, 1], [15.9, 31.8, 2], [16.1, 24.9, 2], [18.9, 31.7, 2], [19.9, 32.8, 2], [20.6, 35.4, 2], [24.8, 39.0, 2], [26.5, 41.0, 2], [27.9, 38.2, 2], [32.2, 38.1, 2], [64.1, 60.3, 3], [66.4, 60.0, 2], [67.7, 59.5, 1], [112.8, 45.6, 2], [306.0, 435.9, 12]], "BEB_cross_section_Å²": {"8 eV": 0.466, "10 eV": 1.28, "12 eV": 2.6, "15 eV": 4.74, "20 eV": 8.79, "30 eV": 14.6, "50 eV": 19.2, "70 eV": 20.1, "100 eV": 19.5, "200 eV": 15.4, "500 eV": 9.05, "1000 eV": 5.49}, "its_peak": {"eV": 72, "Å²": 20.1}, "BEB_rate_coefficient_for_Maxwellian_electrons_m³_per_s": {"kT = 2 eV": {"value": 1.6e-15, "with_the_methods'_highest_and_lowest_ionisation_energies": [1.5e-15, 1.6e-15]}, "kT = 3 eV": {"value": 8.2e-15, "with_the_methods'_highest_and_lowest_ionisation_energies": [7.8e-15, 8.2e-15]}, "kT = 5 eV": {"value": 3.8e-14, "with_the_methods'_highest_and_lowest_ionisation_energies": [3.7e-14, 3.8e-14]}, "kT = 10 eV": {"value": 1.6e-13, "with_the_methods'_highest_and_lowest_ionisation_energies": [1.6e-13, 1.6e-13]}}, "on_G₀W₀'s_levels": {"G₀W₀_levels_[binding_eV,kinetic_eV,electrons,make-up]": [[6.4, 36.3, 1, "43% C 2p, 28% Ir 5d"], [6.4, 43.0, 1, "55% C 2p, 40% Ir 5d"], [7.2, 54.1, 1, "91% Ir 5d"], [7.5, 51.2, 1, "85% Ir 5d"], [7.9, 54.1, 2, "90% Ir 5d"], [8.3, 53.7, 2, "89% Ir 5d"], [9.6, 38.0, 2, "69% C 2p, 26% Ir 5d"], [10.2, 44.3, 1, "50% C 2p, 43% Ir 5d"], [10.5, 43.9, 1, "53% C 2p, 43% Ir 5d"], [12.6, 36.0, 2, "72% C 2p, 26% H 1s"], [12.9, 38.7, 2, "86% C 2p"], [13.1, 29.6, 2, "74% C 2p"], [13.9, 34.6, 3, "69% C 2p, 22% H 1s"], [14.1, 34.3, 1, "63% C 2p, 26% H 1s"], [14.6, 25.3, 2, "75% C 2p"], [14.7, 29.5, 2, "62% C 2p, 31% H 1s"], [16.9, 33.5, 2, "59% C 2p, 20% H 1s"], [17.7, 32.2, 2, "51% C 2p, 24% H 1s"], [18.2, 36.0, 2, "50% C 2p, 25% C 2s"], [21.5, 39.9, 2, "46% C 2s, 29% C 2p"], [22.6, 41.9, 2, "54% C 2s, 29% C 2p"], [23.9, 38.9, 2, "57% C 2s, 23% C 2p"], [27.0, 38.7, 2, "63% C 2s, 24% C 2p"], [58.0, 60.5, 5, "99% Ir 5p", "DFT's"], [59.5, 60.1, 1, "98% Ir 5p", "DFT's"], [101.3, 46.7, 2, "98% Ir 5s", "DFT's"], [280.0, 435.5, 12, "99% C 1s", "DFT's"]], "BEB_cross_section_Å²": {"8 eV": 0.676, "10 eV": 2.32, "12 eV": 4.21, "15 eV": 7.2, "20 eV": 12.3, "30 eV": 19.0, "50 eV": 23.9, "70 eV": 24.5, "100 eV": 23.4, "200 eV": 18.3, "500 eV": 10.6, "1000 eV": 6.4}, "its_peak": {"eV": 67, "Å²": 24.5}, "BEB_rate_coefficient_for_Maxwellian_electrons_m³_per_s": {"kT = 2 eV": 2.6e-15, "kT = 3 eV": 1.3e-14, "kT = 5 eV": 5.4e-14, "kT = 10 eV": 2.1e-13}, "agreement": "Its first level, at 6.36 eV, is 1% below ωB97M-V's vertical ionisation energy without its spin–orbit shift. Its peak is 22% above that on Hartree–Fock's levels, and its rate at kT = 3 eV is 54% above theirs."}, "in_ωB97M-V": {"dipole_moment_D": 1.37, "mean_polarisability_Å³": 18.1}, "atoms_in_ωB97X-D3(BJ)_Å": "Ir 0.000 0.000 0.000; C 0.123 1.694 1.495; C 0.207 0.499 2.274; C -0.707 0.119 3.402; C 1.328 -0.259 1.813; C 1.937 0.448 0.718; C 1.179 1.677 0.517; H -0.613 2.487 1.627; H -0.789 -0.975 3.495; H -1.717 0.528 3.249; H -0.328 0.510 4.361; H 1.665 -1.208 2.230; H 2.860 0.174 0.208; H 1.434 2.483 -0.170", "notes_on_the_results": {"doubts": ["In r²SCAN-D4, Ir(MeCp)⁺ at the neutral's structure slid away from the electronic state that it started in."]}, "run_times": ["ωB97X-D3(BJ) relaxations of a neutral species, with its vibrations, and its single points in four functionals and with spin–orbit coupling, and its ions at that structure, its Hartree–Fock orbitals and its dipole in small fields, in PySCF (14 atoms): 1,751 s on 8 vCPUs (AMD EPYC).", "ωB97X-D3(BJ) single points of a neutral and its cation, with the neutral's Hartree–Fock orbitals and G0W0 levels, in PySCF (14 atoms): 167 s on 8 vCPUs (AMD EPYC)."]}